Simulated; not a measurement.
{"formula": "TlAg2TcCl8", "space_group": "P-1", "property": "effective masses", "method": {"name": "r²SCAN+rVV10 without spin–orbit coupling or phonons, as the bare bands' conductivity masses, averaged over each edge's carriers at 300 K", "program": "The DFT code and BoltzTraP2 26.3.1"}, "notes": ["A carrier's mass is the harmonic mean over directions.", "The distance to the next band is the least at one k-point, among the states within 0.1 eV of the edge.", "Spin–orbit coupling on its heavy atoms can change the masses markedly.", "The moments are held in their order, which a real crystal may have lost at 300 K. Another order, even of nearly the same energy, can halve or double a heavy mass.", "Values are capped at 50 mₑ. A heavier mass is only rough, and the interpolation's noise can make it far too light.", "The remaining notes are on the crystal's structure and ground state.", "Without a U, the gap in r²SCAN+rVV10 of a compound with moments on an open d shell can be several times too narrow.", "r²SCAN+rVV10 can choose the wrong magnetic order, or give one to a crystal that really has none."], "caution": "Some of these results are doubtful; see the notes after them.", "values": {"electron_mass_mₑ": 3.2, "electron_masses_by_direction_mₑ": {"at 14° from [1−10]": 1.4, "at 22° from the normal to the ab plane": 5.0, "at 18° from [110]": 41}, "electron_density_of_states_mass_mₑ": 3.3, "effective_density_of_conduction_states_at_300_K_per_cm3": 1.5e+20, "distance_to_the_next_conduction_band_of_its_spin_eV": 0.38, "hole_mass_mₑ": 0.64, "hole_masses_by_direction_mₑ": {"at 5° from c": 0.26, "at 10° from [1−10]": 1.3, "at 17° from [110]": "over 50"}, "hole_density_of_states_mass_mₑ": 1.5, "effective_density_of_valence_states_at_300_K_per_cm3": 4.8e+19, "distance_to_the_next_valence_band_of_its_spin_eV": 0.5}, "structure": {"cell": {"a": 6.454, "b": 6.109, "c": 8.106, "alpha": 67.64, "beta": 88.03, "gamma": 78.59}, "sites": [["Tl", "1a", 0, 0, 0], ["Ag", "2i", 0.4747, 0.2418, 0.2171], ["Tc", "1b", 0, 0, 0.5], ["Cl", "2i", 0.0485, 0.2893, 0.2149], ["Cl", "2i", 0.1331, 0.2176, 0.642], ["Cl", "2i", 0.3442, 0.7845, 0.4977], ["Cl", "2i", 0.4026, 0.734, 0.0868]], "relaxed_in": "r²SCAN+rVV10", "starting_structure": "a calculated one from the Alexandria database"}, "ground_state": {"method": "r²SCAN+rVV10", "program": "dft", "energy_above_hull_meV_per_atom": 60, "magnetic_order": "antiferromagnetic"}, "notes_on_the_results": {"notes": ["Holes: 0.26 mₑ at 5° from c, 1.31 at 10° from [1−10] and 78 at 17° from [110], with a harmonic mean of 0.64. Their density-of-states mass, with all bands and valleys, is 1.54 mₑ. At the edge's own wavevector, the next band of its spin lies 0.68 eV lower. Among the states within 0.1 eV of the edge, that vertical distance falls to about 0.50 eV.", "The gap of these bands, 0.14 eV, is well under HSE06's, 0.69, so a light band's mass is probably too light.", "The magnetic cell is twice as large as the crystal's primitive cell. That folds the bands, so the next band can be the same one, brought from another wavevector.", "The remaining notes are on the crystal's structure and ground state.", "The crystal's relaxation moved far from the starting structure."], "on_the_method": {"known_error": "We have no test on magnets or on bands as narrow as its electrons', whose masses depend strongly on the functional, and whose real carriers often hop as small polarons."}}, "run_times": {"this_property": ["r²SCAN+rVV10 single point with band energies, 6 runs (24 atoms, 168 k-points, spin-polarised): from 59 s (bands at 55 k-points) to 4.0 min (bands at 320 k-points) on 16 vCPUs (Intel Xeon), summing to 16 min.", "BoltzTraP2, band interpolation and Boltzmann transport (24 atoms, 6 bands, 607 irreducible k-points): 23 s on 4 vCPUs (AMD EPYC).", "Together these used 4.2 vCPU-hours."]}}